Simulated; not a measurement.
{"formula": "Sm2Cr2C3", "space_group": "C2/m", "property": "surface energy and work function", "of": {"face": "(1 0 0)", "termination": "half a plane of C, with Sm at 1.03 Å beneath it as cut"}, "method": {"name": "r²SCAN on a slab", "program": "our DFT code", "known_error": "In our r²SCAN tests on four faces of Fe and Ni, work functions were 0.25 to 1.0 eV too low, and Fe's mean surface energy matched measurement; other magnets' are untested."}, "notes": ["The surface stress is rough: in our test on one face of a metal, it went from 0.8 to 1.9 N/m with the mesh and the thickness.", "The moments are sizes, for each element's outermost atoms, however deep those lie. Each is within a sphere whose radius is about 0.4 of its atom's shortest bond, so a change in that bond at the face changes the value by that alone.", "The cut leaves half of one plane on each side, and a face that ends in a whole plane can have very different values.", "The cut breaks 20.3 Sm–C (2.53 to 3.12 Å), 20.3 Sm–Cr (3.18 Å), 10.1 Sm–Sm (3.33 to 3.69 Å) and 5.1 Cr–C (1.88 Å) bonds per nm², for the two new faces together.", "The slab is bare and stoichiometric. A learned potential (PET-OMat) chose its cut and starting positions, from which r²SCAN relaxed it. A reconstruction may have been missed, and no other thickness was tried.", "The remaining notes are on the crystal's structure and ground state.", "Sm is calculated as trivalent, with its 4f electrons held in the core, so their moment and levels are left out. Its PAW file is pslibrary's, regenerated with an added f projector that was set by agreement with VASP.", "r²SCAN puts the magnetic metals Cr, Fe and Co too low in energy beside many of their compounds, so one that has been made can seem unstable, most of all where that element is among its competing phases.", "r²SCAN can give a metal moments that are too large, or that the real one lacks, and can choose the wrong order."], "caution": "Some of these results are doubtful; see the notes after them.", "values": {"surface_energy_J_per_m2": 1.91, "work_function_eV": 3.51, "tensile_surface_stress_averaged_over_directions_N_per_m": 1.3, "outer_atoms_move_out_from_slab_middle_A": {"C": -0.27}, "moment_within_spheres_of_topmost_atoms_μB": {"Cr": {"least": 0.31, "greatest": 2.37}}, "their_moment_within_spheres_in_the_crystal_μB": {"Cr": 0.79}}, "structure": {"cell": {"a": 10.396, "b": 3.475, "c": 5.672, "beta": 105.15}, "sites": [["Sm", "4i", 0.3973, 0, 0.6812], ["Cr", "4i", 0.1578, 0, 0.896], ["C", "2a", 0, 0, 0], ["C", "4i", 0.2929, 0, 0.2177]], "relaxed_in": "r²SCAN", "starting_structure": "a calculated one from the Materials Project", "slab": {"atoms": 42, "thickness_A": 15.1, "surface_cell": {"a": 3.48, "b": 11.34, "gamma": 90.0}}}, "ground_state": {"method": "r²SCAN", "program": "our DFT code", "energy_above_hull_meV_per_atom": 10, "magnetic_order_without_4f_moments": "antiferromagnetic"}, "notes_on_the_results": {"notes": ["Those differ slightly, which adds to the error of any difference between the runs, and can by itself fail a check.", "The slab was started in the crystal's magnetic order, and no other was tried, but the spins of some Cr atoms near a face turned over.", "Another cut of this face gives 1.93 J/m², as the mean of its two sides."]}, "run_times": {"this_property": ["The learned potential PET-OMat, first guess at the structure, which DFT may not use (14 atoms): 11 s on 4 vCPUs (Intel Xeon).", "The learned potential PET-OMat, screening and relaxations of candidate slabs, 3 runs (at most 96 atoms): from 81 s (1 face) to 4.9 min (14 faces) on 16 vCPUs (AMD EPYC), summing to 8.1 min.", "Our DFT code, r²SCAN relaxation in a fixed cell, 3 runs (44 k-points, spin-polarised, cell with vacuum): from 1.9 min (28 atoms, 7 steps) to 8.0 min (42 atoms, 8 steps) on 16 vCPUs, summing to 15 min.", "Our DFT code, r²SCAN single point, 7 runs (spin-polarised): from 71 s (14 atoms, 1,024 k-points) to 11 min (28 atoms, 128 k-points, cell with vacuum) on 16 vCPUs (Intel Xeon), summing to 36 min.", "Our DFT code, r²SCAN relaxation in a fixed cell (28 atoms, 66 k-points, spin-polarised, cell with vacuum, 6 steps): 28 min on 16 vCPUs (Intel Xeon).", "Together these used 23 vCPU-hours.", "These runs were for 4 cuts of its faces together."]}}